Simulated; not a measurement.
{"material": "amorphous SiO₂/largely crystalline HfO₂ with an oxide layer of 50% Ag and 50% Tl", "family": "dipole layers between amorphous silica and largely crystalline hafnia", "design": {"dopant": "Ag", "codopant": "Tl", "share": 50}, "added_cations_1e14_per_cm2": {"Ag": 3.63, "Tl": 3.63}, "method": "Learned potentials made this structure. NEP89 quenched the two films, and PET-MAD relaxed them, and then, with every mass set to 25 u, melted the middle of the stack at 5000 K, held it at 3200 K for 4.5 ps, cooled it to 1400 K in 9 ps and then to 100 K, and relaxed it. r²SCAN at 500 eV (PAW, Γ point, dipole correction) then relaxed it for up to 12 steps, towards 0.12 eV/Å. Atoms tagged 0 stayed where the potentials put them, and those tagged 2 moved as one body. The undoped stacks' and crystalline oxides' values were calculated beforehand in the DFT code, with the same PAW files. A threshold shift is the vacuum step of a blank, which is the same stack with a layer of HfO₂, less this stack's.", "check_against_measurements": "This method missed its check: for six elements, differences between mean shifts were 0.32 V off, where 0.25 was allowed and predicting no change gives 0.44. That supports a large change's direction, and not its size. The other quantities are unchecked. No measured shift was compared for Ag. No measured shift was compared for Tl.", "limits": "There is no silicon channel, gate metal or fixed charge, and the layer was put at the interface by hand. The potentials have no explicit long-range electrostatics. PET-MAD's energies favour large dipoles more than r²SCAN's do, so it probably exaggerates differences between layers. The slab's free faces can set its gap. The melt's height is fixed by an assumed volume for each oxide, which the added thickness mostly repeats.", "note": "This is one small glass. Its step scatters from glass to glass by 0.6 to 1.2 V, depending on the layer, so only the mean of many is a prediction. A state's shares are as the DFT code divides it among the atoms, and another division would give other shares.", "zero_of_the_shifts": "The blank only adds HfO₂ to HfO₂, which should shift nothing, yet its vacuum step lies 0.26 ± 0.05 V from that of the stack with no layer, for an unknown cause. So the zero of these shifts is unsure by about that much, and those from the blank were mostly more negative than the measured ones.", "threshold_shift_of_all_cells_V": {"mean": -0.949, "standard_error": 0.081, "cells": 123, "mean_from_the_stack_with_no_layer": -0.672}, "r2SCAN": {"vacuum_step_hafnia_less_silica_eV": 1.21, "slab_gap_eV": 1.675, "highest_filled_state_shares": {"O": 0.64, "Si": 0.0, "Hf": 0.04, "Tl": 0.28, "Ag": 0.04}, "lowest_empty_state_shares": {"O": 0.45, "Si": 0.07, "Hf": 0.0, "Tl": 0.0, "Ag": 0.48}, "threshold_shift_V": -2.798, "largest_force_left_eV_per_angstrom": 0.084, "dopants": {"Ag": {"effective_coordination_number": 2.21, "oxygen_bond_angstrom": 2.199, "share_of_its_oxygens_on_Si": 0.62, "share_of_its_oxygens_on_Hf": 0.38}, "Tl": {"effective_coordination_number": 3.23, "oxygen_bond_angstrom": 2.591, "share_of_its_oxygens_on_Si": 0.0, "share_of_its_oxygens_on_Hf": 1.0}}, "Si_O_Si_bridges": 47, "oxygens_on_one_Si": 2, "O_O_bonds": 0}, "structure_from_the_learned_potentials": {"cell_angstrom": [10.5, 10.5, 29.0], "elements": "O Si O O Si O O O O O O O Si Si O O Si Si O O Si O O O O O O Si Si O Si Si O Si Si Si O Si O O O Si Si O O O O O Si Si O O Si Si O O O O O O Si O O O O Si O O O O Si O O O O Hf O O Hf O O O O O O O Hf O O O O O O Hf O O O O Hf O O O Hf Hf O O Hf Hf O O O O O O O O Hf O Hf O Hf Hf O Hf O Hf O Hf O Hf Hf O Hf O O Hf O Hf Hf O O Hf O Hf O O O Tl Tl Ag Ag Ag Ag Tl O Tl", "tags": "111010100010011100000100100111111011000101011111000100100001010010110010122222112211112221212122112212111122211111121222122221212111212122211211111111111111", "positions_angstrom": [[2.554, 5.274, 10.245], [1.937, 8.097, 11.979], [9.208, 4.199, 12.641], [10.174, 3.996, 5.315], [5.89, 1.64, 11.851], [6.128, 1.006, 5.793], [5.645, 1.564, 10.257], [4.032, 7.667, 8.416], [0.287, 7.834, 7.631], [8.171, 8.088, 7.98], [5.092, 0.353, 12.496], [9.475, 1.37, 5.706], [5.433, 10.312, 6.687], [3.482, 4.061, 9.617], [9.832, 8.469, 9.955], [8.947, 10.148, 11.694], [9.619, 8.668, 8.381], [2.504, 10.096, 6.949], [2.319, 4.42, 5.693], [2.261, 8.677, 6.147], [0.765, 8.012, 6.086], [6.885, 7.071, 10.028], [1.303, 0.606, 6.576], [10.314, 9.224, 5.476], [8.413, 7.597, 12.07], [5.412, 8.695, 6.37], [7.575, 3.194, 5.617], [2.313, 5.193, 11.838], [4.66, 9.364, 11.963], [4.981, 4.424, 10.239], [6.883, 7.148, 11.641], [8.659, 1.133, 11.171], [10.163, 4.208, 9.952], [4.936, 7.294, 7.112], [5.204, 4.576, 11.84], [10.192, 3.694, 11.522], [6.409, 2.52, 7.919], [6.594, 1.3, 8.98], [6.242, 6.45, 7.559], [2.963, 2.633, 10.12], [8.523, 5.543, 8.539], [9.53, 8.673, 11.534], [10.264, 0.127, 6.36], [8.087, 1.142, 9.633], [1.216, 4.025, 12.088], [3.219, 8.907, 12.628], [6.338, 5.699, 12.177], [5.849, 8.283, 12.214], [9.132, 2.937, 6.023], [0.816, 5.0, 5.947], [6.099, 10.469, 8.17], [2.205, 8.065, 10.381], [6.217, 2.586, 6.294], [9.75, 4.507, 8.413], [1.817, 6.577, 12.5], [9.269, 3.171, 7.627], [0.504, 5.069, 7.545], [4.152, 6.164, 6.236], [0.719, 6.55, 5.383], [4.418, 9.427, 10.361], [3.755, 4.588, 6.466], [3.772, 4.95, 12.542], [2.544, 9.824, 8.541], [3.454, 4.271, 8.03], [0.464, 8.693, 12.304], [7.463, 6.754, 8.552], [5.472, 3.083, 12.461], [7.474, 1.6, 12.161], [3.888, 0.28, 6.546], [4.923, 3.544, 5.968], [3.324, 8.704, 9.42], [9.679, 10.195, 7.823], [10.262, 7.519, 16.108], [2.723, 2.446, 21.665], [10.497, 2.438, 21.86], [4.127, 7.688, 22.155], [2.755, 0.689, 23.616], [8.007, 0.69, 23.616], [10.323, 4.003, 18.344], [1.052, 1.996, 18.528], [10.491, 5.934, 21.864], [8.001, 4.189, 23.631], [0.452, 0.854, 16.209], [3.827, 0.975, 19.861], [3.458, 3.08, 17.753], [1.3, 6.579, 18.359], [9.374, 4.185, 22.156], [2.751, 4.186, 23.626], [0.316, 0.683, 23.675], [0.857, 9.431, 18.242], [2.714, 5.932, 21.668], [3.869, 7.539, 19.997], [7.964, 5.932, 21.67], [7.844, 5.882, 19.516], [7.973, 2.448, 21.67], [10.497, 9.433, 21.856], [6.505, 6.104, 17.918], [5.576, 9.344, 17.874], [1.464, 2.437, 23.248], [8.003, 7.686, 23.621], [9.172, 7.648, 19.923], [5.562, 7.692, 23.685], [5.198, 7.525, 18.509], [2.031, 2.094, 16.364], [3.949, 5.936, 17.916], [9.088, 4.123, 20.049], [4.127, 4.189, 22.155], [6.715, 2.44, 23.252], [5.243, 9.437, 21.863], [6.558, 0.596, 19.688], [9.144, 0.646, 19.97], [0.673, 3.825, 16.477], [9.212, 5.7, 18.005], [6.109, 2.26, 17.884], [2.509, 2.357, 14.488], [0.312, 7.686, 23.68], [5.285, 4.273, 17.859], [5.567, 0.689, 23.678], [9.379, 7.684, 22.152], [5.56, 4.189, 23.684], [7.69, 9.455, 19.605], [4.132, 0.691, 22.151], [2.751, 7.685, 23.623], [6.711, 5.938, 23.255], [5.248, 2.441, 21.862], [7.617, 2.364, 19.516], [5.24, 5.94, 21.869], [10.187, 0.489, 18.054], [2.721, 9.436, 21.667], [2.69, 5.897, 19.55], [10.248, 7.773, 18.04], [8.953, 2.45, 17.977], [1.463, 9.433, 23.247], [3.392, 0.631, 16.849], [7.973, 9.436, 21.668], [2.643, 2.643, 19.588], [0.309, 4.184, 23.682], [9.384, 0.685, 22.15], [6.713, 9.437, 23.249], [6.647, 7.69, 19.863], [8.73, 9.474, 17.899], [1.459, 5.933, 23.252], [6.631, 4.162, 19.484], [4.866, 0.695, 18.195], [10.009, 2.036, 11.269], [3.932, 4.228, 20.025], [5.866, 4.248, 15.995], [1.892, 6.006, 15.795], [1.879, 9.317, 15.74], [1.213, 1.648, 9.24], [10.168, 3.942, 14.563], [4.259, 3.464, 14.923], [2.706, 2.015, 12.352], [8.291, 6.319, 15.438], [1.344, 4.281, 19.649], [7.507, 2.493, 15.603]]}, "structure_after_r2SCAN": {"cell_angstrom": [10.5, 10.5, 29.0], "elements": "O Si O O Si O O O O O O O Si Si O O Si Si O O Si O O O O O O Si Si O Si Si O Si Si Si O Si O O O Si Si O O O O O Si Si O O Si Si O O O O O O Si O O O O Si O O O O Si O O O O Hf O O Hf O O O O O O O Hf O O O O O O Hf O O O O Hf O O O Hf Hf O O Hf Hf O O O O O O O O Hf O Hf O Hf Hf O Hf O Hf O Hf O Hf Hf O Hf O O Hf O Hf Hf O O Hf O Hf O O O Tl Tl Ag Ag Ag Ag Tl O Tl", "tags": "111010100010011100000100100111111011000101011111000100100001010010110010122222112211112221212122112212111122211111121222122221212111212122211211111111111111", "positions_angstrom": [[2.492, 5.206, 10.254], [1.932, 8.079, 11.977], [8.982, 4.153, 12.413], [10.174, 3.996, 5.315], [5.882, 1.628, 11.849], [6.128, 1.006, 5.793], [5.642, 1.559, 10.251], [4.032, 7.667, 8.416], [0.287, 7.834, 7.631], [8.171, 8.088, 7.98], [5.097, 0.336, 12.488], [9.475, 1.37, 5.706], [5.433, 10.312, 6.687], [3.452, 4.032, 9.619], [9.832, 8.447, 9.947], [8.919, 10.114, 11.653], [9.619, 8.668, 8.381], [2.504, 10.096, 6.949], [2.319, 4.42, 5.693], [2.261, 8.677, 6.147], [0.765, 8.012, 6.086], [6.866, 7.06, 10.018], [1.303, 0.606, 6.576], [10.314, 9.224, 5.476], [8.406, 7.553, 12.043], [5.412, 8.695, 6.37], [7.575, 3.194, 5.617], [2.254, 5.152, 11.852], [4.658, 9.35, 11.966], [4.936, 4.405, 10.252], [6.868, 7.122, 11.635], [8.644, 1.103, 11.157], [10.199, 4.172, 9.913], [4.936, 7.294, 7.112], [5.155, 4.546, 11.858], [10.134, 3.67, 11.473], [6.409, 2.52, 7.919], [6.594, 1.3, 8.98], [6.242, 6.45, 7.559], [2.96, 2.58, 10.076], [8.523, 5.543, 8.539], [9.515, 8.641, 11.528], [10.264, 0.127, 6.36], [8.086, 1.133, 9.612], [1.109, 4.034, 12.12], [3.221, 8.875, 12.615], [6.275, 5.692, 12.163], [5.855, 8.278, 12.195], [9.132, 2.937, 6.023], [0.816, 5.0, 5.947], [6.099, 10.469, 8.17], [2.204, 8.046, 10.373], [6.217, 2.586, 6.294], [9.75, 4.507, 8.413], [1.793, 6.56, 12.475], [9.269, 3.171, 7.627], [0.504, 5.069, 7.545], [4.152, 6.164, 6.236], [0.719, 6.55, 5.383], [4.412, 9.422, 10.362], [3.755, 4.588, 6.466], [3.709, 4.882, 12.542], [2.544, 9.824, 8.541], [3.454, 4.271, 8.03], [0.458, 8.688, 12.272], [7.463, 6.754, 8.552], [5.462, 3.061, 12.458], [7.467, 1.578, 12.138], [3.888, 0.28, 6.546], [4.923, 3.544, 5.968], [3.322, 8.698, 9.426], [9.679, 10.195, 7.823], [9.612, 6.945, 15.87], [2.052, 1.838, 21.393], [9.826, 1.829, 21.588], [3.456, 7.079, 21.883], [2.084, 0.08, 23.344], [7.336, 0.081, 23.345], [9.667, 3.389, 18.11], [0.394, 1.385, 18.26], [9.82, 5.326, 21.592], [7.33, 3.58, 23.359], [-0.188, 0.249, 15.934], [3.166, 0.369, 19.571], [2.788, 2.483, 17.482], [0.673, 6.005, 18.089], [8.703, 3.576, 21.884], [2.08, 3.578, 23.354], [-0.354, 0.074, 23.403], [0.22, 8.843, 17.991], [2.044, 5.323, 21.396], [3.218, 6.924, 19.721], [7.294, 5.324, 21.398], [7.178, 5.275, 19.25], [7.303, 1.84, 21.398], [9.827, 8.824, 21.584], [5.849, 5.488, 17.654], [4.882, 8.724, 17.547], [0.794, 1.828, 22.976], [7.333, 7.077, 23.349], [8.511, 7.044, 19.648], [4.892, 7.084, 23.413], [4.534, 6.924, 18.234], [1.377, 1.496, 16.1], [3.288, 5.324, 17.636], [8.422, 3.507, 19.775], [3.456, 3.58, 21.883], [6.045, 1.832, 22.98], [4.573, 8.828, 21.592], [5.896, -0.032, 19.4], [8.481, 0.048, 19.688], [0.058, 3.238, 16.256], [8.564, 5.093, 17.742], [5.451, 1.649, 17.611], [1.876, 1.763, 14.204], [-0.358, 7.077, 23.408], [4.62, 3.664, 17.625], [4.896, 0.08, 23.406], [8.708, 7.075, 21.88], [4.889, 3.58, 23.412], [7.047, 8.841, 19.348], [3.462, 0.082, 21.88], [2.081, 7.077, 23.351], [6.04, 5.329, 22.984], [4.577, 1.833, 21.591], [6.956, 1.74, 19.261], [4.57, 5.332, 21.597], [9.529, -0.117, 17.778], [2.051, 8.827, 21.395], [2.04, 5.289, 19.294], [9.606, 7.182, 17.798], [8.293, 1.843, 17.704], [0.793, 8.824, 22.976], [2.742, 0.044, 16.559], [7.303, 8.827, 21.396], [1.985, 2.034, 19.326], [-0.361, 3.576, 23.41], [8.713, 0.076, 21.878], [6.043, 8.829, 22.978], [5.986, 7.094, 19.576], [8.087, 8.866, 17.628], [0.789, 5.324, 22.98], [5.977, 3.544, 19.221], [4.214, 0.076, 17.924], [10.007, 1.995, 11.235], [3.283, 3.618, 19.735], [5.205, 3.644, 15.751], [1.336, 5.407, 15.612], [1.291, 8.694, 15.586], [1.194, 1.38, 9.573], [9.535, 3.579, 14.411], [3.63, 2.833, 14.691], [2.506, 1.854, 12.173], [7.634, 5.794, 15.29], [0.692, 3.679, 19.381], [6.924, 1.967, 15.445]]}, "run_times": ["melt and quench of 2 cells with the learned potential PET-MAD, 64 runs (156 atoms): 1,989 to 6,281 s each on 4 vCPUs (AMD EPYC, Intel Xeon).", "r²SCAN relaxation, 124 runs (156 atoms): 122 to 889 s each on 16 vCPUs (AMD EPYC, Intel Xeon).", "HSE06 single point, 4 runs (156 atoms): 450 to 810 s each on 16 vCPUs (AMD EPYC, Intel Xeon)."]}